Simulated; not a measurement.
{"formula": "Hf6MnCo5", "space_group": "Cmmm", "property": "Bader charges", "method": {"name": "r²SCAN, with Bader's analysis of the density", "program": "our DFT code", "known_error": "In our tests on over 100 crystals, our DFT code's and VASP's mean charges of an element differed by 0.01 e in the median, and by about 0.3 e at most, in perchlorates, where our DFT code's match a calculation with all the electrons."}, "notes": ["A Bader charge is not an oxidation state: in a salt it's usually smaller, and in an alloy it also counts how the atoms share the space.", "Our own script averages the atoms' charges, and gives any maximum of the density on a bond between two like atoms of a non-metal or metalloid to those atoms.", "Electrons between the atoms, as in an electride, count as an atom's unless the density has a maximum there.", "The values leave out spin–orbit coupling.", "The remaining notes are on the crystal's structure and ground state.", "r²SCAN puts the magnetic metals Cr, Fe and Co too low in energy beside many of their compounds, so one that has been made can seem unstable, most of all where that element is among its competing phases.", "r²SCAN can give a metal moments that are too large, or that the real one lacks, and can choose the wrong order."], "structure": {"cell": {"a": 4.478, "b": 13.427, "c": 6.306}, "sites": [["Hf", "4k", 0, 0, 0.2467], ["Hf", "8n", 0, 0.3346, 0.2482], ["Mn", "2b", 0.5, 0, 0], ["Co", "2c", 0.5, 0, 0.5], ["Co", "4i", 0, 0.1663, 0], ["Co", "4j", 0, 0.1667, 0.5]], "relaxed_in": "r²SCAN", "starting_structure": "a calculated one from the Alexandria database"}, "values": {"mean_charges_e": {"Hf": 1.33, "Mn": -1.26, "Co": -1.35}, "mean_basin_volumes_Å3": {"Hf": 14.1, "Mn": 17.3, "Co": 17.6}}, "ground_state": {"method": "r²SCAN", "program": "our DFT code", "energy_above_hull_meV_per_atom": 28, "magnetic_order": "ferromagnetic"}, "run_times": {"this_property": ["Our DFT code, r²SCAN single point with Bader charges (12 atoms, 480 k-points, spin-polarised): 69 s on 16 vCPUs (AMD EPYC)."]}}